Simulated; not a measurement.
{"film": "amorphous GeSe", "guest": "Cd", "charge": "0", "method": "Plane-wave PAW DFT in our DFT code, at Γ, in fixed periodic cells with one added atom of the guest. Many starts were proposed by a learned potential, and r²SCAN found every structure here, with a cutoff of 330 eV, coarse grids and a held total spin. Energies are single points at those structures, with a free spin and the program's search for lower electronic states, in r²SCAN, r²SCAN+rVV10 and PBEsol at 570 eV, and in HSE06 and DD-PBE0 at 510 eV. (The cutoffs are smooth, and the program's warnings quote their upper ends, 10% higher.) Another method may prefer another site, spin or path than r²SCAN's. DD-PBE0 is PBE0 with 1/ε∞ of exact exchange, here 0.11. A full shell with a wide gap was tested for a magnetic state only in r²SCAN. There is no spin–orbit coupling, and no thermal or zero-point term. A cell's highest filled and lowest empty Kohn–Sham levels are given where they lie at the guest, shifted for its images, which can put them outside the gap.", "cells": "The film is modelled by 6 periodic cells, with no surface, which were chosen from 10 for a low energy and a wide gap. First a learned NEP potential quenched them from the melt at a median rate of about 0.5 K/ps under 0.3 GPa, and the learned PET-MAD-S 1.6 annealed those. r²SCAN, in an earlier build of our DFT code, then aged each by keeping whichever of over 100 local disturbances lowered it, and r²SCAN+rVV10 relaxed it to zero stress. This record uses 2 of them.", "check_against_measurements": "This film and charge haven't been checked. In the method's main check, which it missed, singly charged ions' barriers in SiO₂ and As₂Se₃ were about a quarter too low. Six looser comparisons were from 56% too low to 31% too high, and four disputed or doubtful measurements were missed by factors of 2 to 9.", "known_errors": "Cells' barriers scatter by a median 21% of their mean. A missed chain leaves a barrier too high, and a missed site too low. Searched twice as hard from another seed, 11 barriers under 2.8 eV moved by a mean of 7% (37% at worst). Higher ones are usually too high: 11 moved by a mean of 12% (39% at worst), mostly downwards. The RPA, at r²SCAN's structures, differed from 113 full shells' barriers by a mean of 4%, and VASP's r²SCAN from 14 barriers by 1%. In cells four times as large, 9 barriers at charge +1 moved by a mean of 1.4%, and 3 other saddles weren't found again. Real films have rarer and deeper traps, and other defects, than a few small cells do.", "film_alone": {"atoms_in_a_cell": {"Ge": 52, "Se": 52}, "density_g_per_cm3": 4.72, "r²SCAN_permittivity_at_Γ_as_a_median_of_three_cells": {"static": 15.19, "optical": 8.98}, "gap_at_Γ_eV": {"r²SCAN": 0.98, "r²SCAN+rVV10": 0.97, "PBEsol": 0.78, "HSE06": 1.33, "DD-PBE0": 1.3}}, "definitions": "A cell's barrier is the highest top on the lowest chain of hops found that takes the guest from its lowest site to a site at least 10 Å away, and counts from the lowest site. The search, in r²SCAN, pulled the guest from the low sites in many directions, ran elastic bands between some of them, converged the saddles that mattered, and relaxed to both sides of each. The other methods were run only at the first site and r²SCAN's one or two highest tops, so they can miss their own highest. It's that atom's own barrier, with no field and no other defect. The charge is the whole cell's, and the barrier has no correction for its images. The film's strain energy is that of its atoms as they stand, with the guest taken away, over the untouched film. Its lasting change compares the last site with the first, each emptied and relaxed. Two of the film's atoms count as bonded up to 0.33 Å over their covalent radii's sum, unless both are Si, Ge, B or P and they share two or more N, O or C neighbours. A bond is listed as broken or made only if their distance also changes by over 0.5 Å, and a metal's contacts with metals, Si or Ge aren't listed.", "this_charge's_mean_energy_over_the_stablest_at_mid-gap_eV": {"r²SCAN": 0.0, "HSE06": 0.0}, "mean_barrier_eV": {"r²SCAN": 1.12, "r²SCAN+rVV10": 1.11, "PBEsol": 0.97, "HSE06": 1.17, "DD-PBE0": 1.03}, "methods_spread_percent_of_r²SCAN's": 18, "methods_agree_on_the_cells'_order": true, "rates": {"about": "log₁₀ of the rate a second of such a move, from each method's mean barrier, with an assumed prefactor of 10¹³ a second, no field, and the film and the charge unchanged. An error of 0.2 eV is 1.5 powers of ten at 400 °C.", "100 °C": {"r²SCAN": -2.1, "r²SCAN+rVV10": -2.0, "PBEsol": -0.1, "HSE06": -2.8, "DD-PBE0": -0.9, "r²SCAN's_slowest_and_fastest_cells": [-3.0, -1.1]}, "400 °C": {"r²SCAN": 4.6, "r²SCAN+rVV10": 4.7, "PBEsol": 5.7, "HSE06": 4.2, "DD-PBE0": 5.3, "r²SCAN's_slowest_and_fastest_cells": [4.1, 5.2]}}, "by_cell": {"cell 1": {"search": "198 pulls and 17 bands met 97 sites and 18 converged saddles, in 11,182 force calls, of which the last 3,822 gained little or nothing.", "barrier_eV": {"r²SCAN": 1.05, "r²SCAN+rVV10": 1.03, "PBEsol": 0.85, "HSE06": 1.1, "DD-PBE0": 0.92}, "r²SCAN": {"lowest_site": {"film's_bonds_changed": {"broken": {"Ge–Se": 3}, "made": {"Ge–Ge": 1, "Ge–Se": 1}}, "neighbours_Å": "Ge 2.62, Se 2.64, Se 2.78, Se 2.92, Se 3.21", "guest's_Bader_charge_e": 0.73, "cell's_moment_μB": 0, "film's_strain_energy_eV": 1.45, "atoms_within_3.6_Å_of_the_guest_xyz": "Ge 0.68 -2.11 1.41; Se -2.16 1.45 0.46; Se 1.94 0.15 -2.00; Se 1.26 1.67 2.04; Se -2.29 -2.13 -0.74; Ge -0.86 2.86 1.86"}, "highest_top": {"distance_from_the_lowest_site_Å": 3.8, "film's_bonds_changed_since_then": "none", "neighbours_Å": "Se 2.58, Se 2.71, Se 2.78, Se 3.00, Ge 3.04", "guest's_Bader_charge_e": 0.8, "cell's_moment_μB": 0, "film's_strain_energy_eV": 1.5, "atoms_within_3.6_Å_of_the_guest_xyz": "Se 0.07 -2.35 1.06; Se 2.36 1.26 -0.46; Se -2.41 1.39 0.05; Se 0.69 1.51 2.50; Ge -2.00 0.29 -2.26; Ge 1.08 3.00 0.67"}, "hops": [{"top_eV": 1.05, "neighbours_at_the_top_Å": "Se 2.58, Se 2.71, Se 2.78, Se 3.00, Ge 3.04", "next_site_eV": 0.46, "neighbours_there_Å": "Ge 2.60, Se 2.64, Ge 2.74, Se 2.80", "guest_moves_Å": 6.2, "film's_largest_move_Å": 1.3, "lesser_sites_passed": 4}, {"top_eV": 0.83, "top_is": "the highest point of a pull or a band, as no saddle converged", "neighbours_at_the_top_Å": "Se 2.55, Se 2.55, Se 2.63, Se 2.83", "next_site_eV": 0.58, "neighbours_there_Å": "Se 2.67, Se 2.67, Se 2.70, Se 2.70, Ge 3.10", "guest_moves_Å": 4.3, "film's_largest_move_Å": 1.3, "lesser_sites_passed": 1}, {"top_eV": 0.72, "neighbours_at_the_top_Å": "Se 2.60, Se 2.61, Se 2.66, Ge 3.14", "next_site_eV": 0.64, "neighbours_there_Å": "Se 2.60, Se 2.64, Se 2.77, Se 2.83", "guest_moves_Å": 1.4, "film's_largest_move_Å": 0.8}], "film's_bonds_changed_at_the_end": "none", "lasting_change_in_the_film_eV": 0.49}}, "cell 2": {"search": "136 pulls and 4 bands met 94 sites and 16 converged saddles, in 6,029 force calls, of which the last 3,960 gained little or nothing.", "barrier_eV": {"r²SCAN": 1.18, "r²SCAN+rVV10": 1.18, "PBEsol": 1.08, "HSE06": 1.25, "DD-PBE0": 1.15}, "r²SCAN": {"lowest_site": {"film's_bonds_changed": {"broken": {"Ge–Se": 1}}, "neighbours_Å": "Ge 2.60, Se 2.67, Se 2.79, Se 2.89, Ge 3.12", "guest's_Bader_charge_e": 0.63, "cell's_moment_μB": 0, "film's_strain_energy_eV": 1.34, "atoms_within_3.6_Å_of_the_guest_xyz": "Ge -1.33 1.53 -1.62; Se 1.94 -1.34 1.26; Se -1.50 0.76 2.24; Se 1.48 2.47 0.25; Ge -1.46 -2.75 0.20; Ge 1.09 -3.16 -0.14; Se 1.63 -1.99 -2.26"}, "highest_top": {"distance_from_the_lowest_site_Å": 10.8, "film's_bonds_changed_since_then": {"broken": {"Ge–Se": 2}, "made": {"Ge–Se": 1}}, "neighbours_Å": "Ge 2.65, Ge 2.65, Se 2.71, Se 3.23", "guest's_Bader_charge_e": 0.67, "cell's_moment_μB": 0, "film's_strain_energy_eV": 1.9, "atoms_within_3.6_Å_of_the_guest_xyz": "Ge 0.29 -1.34 2.26; Ge -0.25 2.46 0.94; Se 0.73 0.56 -2.55; Se -1.78 -2.69 -0.13; Se -3.01 0.47 -1.19; Se 3.13 0.63 0.95"}, "hops": [{"top_eV": 0.76, "neighbours_at_the_top_Å": "Ge 2.66, Se 2.75, Se 2.82, Se 2.82, Ge 2.84", "next_site_eV": 0.57, "neighbours_there_Å": "Ge 2.65, Se 2.71, Se 2.81, Se 2.87, Ge 2.88", "guest_moves_Å": 4.4, "film's_largest_move_Å": 1.4, "lesser_sites_passed": 1}, {"top_eV": 0.91, "neighbours_at_the_top_Å": "Ge 2.53, Se 2.57, Se 2.82", "next_site_eV": 0.74, "neighbours_there_Å": "Se 2.67, Se 2.72, Se 2.73, Se 2.73, Ge 2.90", "guest_moves_Å": 3.1, "film's_largest_move_Å": 1.5, "lesser_sites_passed": 1}, {"top_eV": 1.17, "neighbours_at_the_top_Å": "Se 2.59, Se 2.60, Se 2.83, Ge 3.16, Se 3.22", "next_site_eV": 0.96, "neighbours_there_Å": "Ge 2.62, Ge 2.65, Se 2.70, Se 2.70", "guest_moves_Å": 3.5, "film's_largest_move_Å": 1.0, "lesser_sites_passed": 2}, {"top_eV": 1.18, "neighbours_at_the_top_Å": "Ge 2.65, Ge 2.65, Se 2.71, Se 3.23", "next_site_eV": 0.18, "neighbours_there_Å": "Ge 2.59, Se 2.65, Se 2.81, Se 2.87", "guest_moves_Å": 5.0, "film's_largest_move_Å": 0.6, "lesser_sites_passed": 1}], "film's_bonds_changed_at_the_end": {"broken": {"Ge–Se": 1}, "made": {"Ge–Se": 1}}, "lasting_change_in_the_film_eV": 0.0}}}, "run_times": ["further relaxations at one charge, in r²SCAN at the searches' cutoff, in our DFT code, 2 runs (105 atoms): 131 to 170 s each on one H100.", "a stretch of the search for hops, in r²SCAN at the searches' cutoff, in our DFT code, 2 runs (105 atoms): 826 to 1,438 s each on one H100.", "bands that could complete a lower chain, in r²SCAN at the searches' cutoff, in our DFT code (105 atoms): 39 s on one H100.", "single points in r²SCAN, with the search for lower states, in our DFT code, 7 runs (104 to 105 atoms): 208 to 2,961 s each on 8 vCPUs (AMD EPYC 9755).", "single points in r²SCAN, then r²SCAN+rVV10, then PBEsol, with the search for lower states, in our DFT code, 5 runs (105 atoms): 421 to 514 s each on 8 vCPUs (AMD EPYC 9755).", "single points in HSE06, then DD-PBE0, with the search for lower states, in our DFT code, 5 runs (105 atoms): 45 to 64 s each on one H100.", "relaxations of the film with the guest taken out, in r²SCAN at the searches' cutoff, in our DFT code, 2 runs (104 atoms): 768 to 934 s each on 4 vCPUs (AMD EPYC 9755)."]}